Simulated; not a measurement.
{"formula": "Co3Al", "space_group": "P4/mmm", "property": "magnetic ground state among collinear orders", "method": {"name": "r²SCAN", "program": "dft", "known_error": "On metals of V to Ni other than oxides and halides in our tests, it told rightly whether a magnet has a net moment or is an antiferromagnet in 82 of 96, made strong magnets' net moments 14% too large on average, and gave moments to 13 of 22 that have no magnetic order. Its competing phases and elements may have used any of our builds. Put on one zero, their energies agreed within 0.13 meV per atom in nine of ten, but about one magnetic run in fifty ended in another state."}, "notes": ["The moments are spins alone, and a site's is that within a sphere whose radius is about 0.4 of its atom's shortest bond.", "A label such as Co1 counts that element's sites, in the structure's order.", "Moments that are too large can reverse the polarisation's sign, as they do in iron.", "r²SCAN puts the magnetic metals Cr, Fe and Co too low in energy beside many of their compounds, so one that has been made can seem unstable, most of all where that element is among its competing phases.", "In our tests r²SCAN made most magnetic metals' net moments too large, a few by over half. A weak moment can be several times too large, and even a large one may not be real."], "caution": "Some of these results are doubtful; see the notes after them.", "values": {"magnetic_order": "ferromagnetic", "kind_of_order_is_decided_in_this_method": true, "net_moment_μB_per_formula_unit": 4.84, "magnetisation_T": 1.24, "site_moments_μB": {"Co1": 2.13, "Co2": 1.56, "Al": -0.06}, "spin_polarisation_at_fermi_level_percent": -34, "list_of_orders": [{"order": "parallel spins", "energy_meV_per_magnetic_atom": 0}, {"order": "spins opposed in 1/4 of the Co1–Co2 pairs at 2.45 Å, half of the Co2–Co2 pairs at 2.82 Å and none of the Co1–Co1 pairs at 2.85 Å", "energy_meV_per_magnetic_atom": 125}, {"order": "spins opposed in 1/4 of the Co1–Co2 pairs at 2.45 Å, 1/4 of the Co2–Co2 pairs at 2.82 Å and half of the Co1–Co1 pairs at 2.85 Å", "energy_meV_per_magnetic_atom": 129}]}, "structure": {"cell": {"a": 3.991, "c": 2.851}, "sites": [["Co", "1a", 0, 0, 0], ["Co", "2e", 0, 0.5, 0.5], ["Al", "1c", 0.5, 0.5, 0]], "relaxed_in": "r²SCAN", "starting_structure": "a calculated one from the Alexandria database"}, "ground_state": {"method": "r²SCAN", "program": "dft", "energy_above_hull_meV_per_atom": 16}, "notes_on_the_results": {"notes": ["By their coarse meshes of k-points, the list's energies can be several meV off.", "The polarisation is averaged over about 0.1 eV, and is negative since it favours the minority spin.", "This is the lowest state found from 11 collinear starts. The list's distances and energies, per Co, are from rougher runs with fewer k-points, on the structure relaxed from parallel spins. With the two compared states relaxed and with the full k-points, the best other state lies 111 meV per Co higher. The list leaves out further states, from +211 up."]}}